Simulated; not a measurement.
{"formula": "Nb2MoTe6", "space_group": "C2/m", "property": "orbital make-up of the electronic states", "method": {"name": "r²SCAN+rVV10, with Löwdin's projections of the states", "program": "our DFT code", "known_error": "In our tests on 61 crystals, our DFT code and VASP agreed within 0.05 eV on a centre and 1 point on a share nine times in ten, but another choice of orbitals often changes a share by 10 to 60% of itself, and typically moves a centre by 0.1 eV, or by 0.3 for an early metal's d and 0.7 for a metal's p."}, "notes": ["Our DFT code projects the states on free atoms' orbitals, made orthogonal by Löwdin's method, and our own script averages over energy, so counts and shares are approximate.", "A shell's centre is the mean energy of the middle 80% of its filled states, over all its element's atoms, and its marks are the means around their 10% and 90% points. Its count includes its share of the bonds, so a formally empty shell has one too.", "Energies are from the Fermi level, and states are counted down to −17 eV. A shell may have gaps between its marks, so its centre is a mean and needn't be a level. Weight in a distant band can pull a mark far out, and the centre too.", "Densities of states are of both spins, and are converged to about 5%, except beside narrow peaks and in dips. Those at the Fermi level are averaged over about 0.1 eV, so beside a steep edge they take in its tail.", "The rest of the states lies in shells that aren't named, such as most elements' outer s, or in no orbital, as between the atoms. Most metals' empty p shells aren't projected on, so their neighbours' counts and shares take in part of that weight.", "These states are calculated without spin–orbit coupling, which would split Te 5p."], "structure": {"cell": {"a": 17.654, "b": 3.636, "c": 8.128, "beta": 111.76}, "sites": [["Nb", "4i", 0.3572, 0, 0.7248], ["Mo", "2a", 0, 0, 0], ["Te", "4i", 0.167, 0, 0.0491], ["Te", "4i", 0.1779, 0, 0.5618], ["Te", "4i", 0.489, 0, 0.252]], "relaxed_in": "r²SCAN+rVV10", "starting_structure": "a calculated one from the Alexandria database"}, "values": {"filled_shells": {"Nb 4d": {"electrons_per_atom": 4.3, "centre_eV": -2.54, "lower_mark_eV": null, "upper_mark_eV": -0.7}, "Mo 4d": {"electrons_per_atom": 5.4, "centre_eV": -2.28, "lower_mark_eV": -5.7, "upper_mark_eV": -0.6}, "Te 5s": {"electrons_per_atom": 1.8, "centre_eV": -11.36, "lower_mark_eV": -12.4, "upper_mark_eV": -7.4}, "Te 5p": {"electrons_per_atom": 4.1, "centre_eV": -3.04, "lower_mark_eV": -5.0, "upper_mark_eV": -1.0}}, "states_at_the_fermi_level_per_eV_per_atom": 0.3, "mean_states_per_eV_per_atom_in_ranges_from_the_fermi_level": {"−1.5 to 0 eV": 0.69, "−0.3 to 0 eV": 0.32, "0 to 0.3 eV": 0.33, "0 to 1.5 eV": 0.45}, "shares_at_the_fermi_level_percent": {"Te 5p": 49, "Nb 4d": 28, "Mo 4d": 19, "Te 5s": 2, "the rest": 3}, "states_at_the_fermi_level_per_eV_per_atom_of_its_element": {"Nb 4d": 0.37, "Mo 4d": 0.5, "Te 5s": 0.007, "Te 5p": 0.22}}, "ground_state": {"method": "r²SCAN+rVV10", "program": "our DFT code", "energy_above_hull_meV_per_atom": 33, "magnetic_order": "none"}, "notes_on_the_results": {"notes": ["Part of Nb 4d lies far down, among the s bands, which pull its lower mark down to −7.0 eV, so that isn't given as a value.", "Within 1.5 eV of the Fermi level the density of states, per eV and atom and averaged over about 0.1 eV, is highest (1.03) at −1.05 eV. Within 1.5 eV of the Fermi level it is lowest (0.29) at −0.05 eV."]}, "run_times": {"this_property": ["Our DFT code, r²SCAN+rVV10 single point with density of states (9 atoms, 500 k-points, 3,249-point k-mesh for the density of states): 96 s on 16 vCPUs (AMD EPYC)."]}}